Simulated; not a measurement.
{"formula": "CsH5P2O6", "space_group": "C2/c", "property": "Seebeck coefficient against doping and temperature", "of": {"carriers": "holes"}, "method": {"name": "Boltzmann equation at a constant relaxation time, on r²SCAN's bands with spin–orbit coupling", "program": "The DFT code and BoltzTraP2 26.3.1", "known_error": "In our only tests with gaps over 1 eV in r²SCAN, on three oxides and TiCoSb, whose gaps reach 2.2 eV, it fell short of all 14 measured coefficients, typically by a third."}, "notes": ["BoltzTraP2 interpolated the bands from 130 k-points that symmetry leaves distinct, and misses further points near the edges by about 1 meV.", "Each mass is that of one parabolic band with as many holes and the same conductivity or Seebeck coefficient.", "While one sign of carrier conducts, the coefficient depends on how the relaxation time changes with energy, and not on its length. The second set of values has scattering in proportion to the density of states, which in doped crystals missed measurements by more, nearly always falling short, and sometimes had the wrong sign.", "Doping only moves the Fermi level in the static crystal's bands, which is crude at 10²¹ per cm³. Phonon drag and polarons are left out, and whether the crystal can be so doped or so heated isn't calculated.", "The remaining notes are on the crystal's structure and ground state.", "The gap in r²SCAN is typically 20 to 30% too narrow, by our tests."], "caution": "Some of these results are doubtful; see the notes after them.", "structure": {"cell": {"a": 10.235, "b": 12.148, "c": 6.894, "beta": 119.06}, "sites": [["Cs", "4e", 0, 0.182, 0.25], ["H", "4e", 0, 0.9011, 0.25], ["H", "8f", 0.1396, 0.3449, 0.8696], ["H", "8f", 0.1879, 0.4325, 0.404], ["P", "8f", 0.2329, 0.4049, 0.0609], ["O", "8f", 0.1129, 0.0984, 0.9245], ["O", "8f", 0.1712, 0.4742, 0.518], ["O", "8f", 0.225, 0.3587, 0.2572]], "relaxed_in": "r²SCAN", "starting_structure": "a calculated one from the Materials Cloud three-dimensional crystals database, as copied in the data set Massive Atomic Diversity"}, "values": {"net_doping_per_cm3": [1e+18, 1e+19, 1e+20, 1e+21], "seebeck_coefficient_microvolt_per_K": {"300 K": [741, 542, 344, 146], "600 K": [795, 597, 398, 200], "900 K": [828, 630, 432, 233]}, "seebeck_coefficient_with_scattering_by_density_of_states_microvolt_per_K": {"300 K": [741, 543, 346, 150], "600 K": [778, 580, 381, 178], "900 K": [805, 607, 408, 208]}, "seebeck_coefficient_by_axis_microvolt_per_K": {"best conducting": {"300 K": [748, 549, 350, 148], "600 K": [790, 592, 393, 192], "900 K": [816, 618, 419, 220]}, "second": {"300 K": [703, 504, 306, 119], "600 K": [815, 617, 420, 236], "900 K": [874, 676, 478, 285]}, "third": {"300 K": [731, 533, 338, 182], "600 K": [880, 682, 485, 296], "900 K": [922, 724, 526, 328]}}, "conductivity_over_relaxation_time_1e18_per_ohm_m_s": {"300 K": [0.0035, 0.035, 0.35, 3.3], "600 K": [0.0028, 0.028, 0.28, 2.6], "900 K": [0.0021, 0.021, 0.21, 2.0]}, "conductivity_over_relaxation_time_by_axis_1e18_per_ohm_m_s": {"best conducting": {"300 K": [0.0089, 0.089, 0.89, 8.6], "600 K": [0.0071, 0.071, 0.71, 6.6], "900 K": [0.0053, 0.052, 0.52, 4.9]}, "second": {"300 K": [0.0015, 0.015, 0.15, 1.1], "600 K": [0.0011, 0.011, 0.11, 1.0], "900 K": [0.001, 0.01, 0.1, 0.98]}, "third": {"300 K": [0.00013, 0.0013, 0.013, 0.11], "600 K": [0.00015, 0.0015, 0.015, 0.15], "900 K": [0.00017, 0.0017, 0.017, 0.18]}}, "fermi_level_below_the_valence_band_top_eV": {"300 K": [-0.17, -0.11, -0.05, 0.02], "600 K": [-0.39, -0.27, -0.15, -0.01], "900 K": [-0.62, -0.44, -0.26, -0.07]}, "conductivity_mass_in_electron_masses": {"300 K": [8.0, 8.0, 8.0, 8.6], "600 K": [10, 10, 10, 11], "900 K": [13, 13, 13, 14]}, "seebeck_mass_in_electron_masses": {"300 K": [6.8, 6.8, 6.7, 5.8], "600 K": [5.2, 5.2, 5.1, 4.8], "900 K": [4.5, 4.5, 4.4, 4.2]}, "highest_power_factor_over_relaxation_time_1e10_W_per_m_K2_s": {"300 K": 7.3, "600 K": 10, "900 K": 11}, "doping_at_that_power_factor_per_cm3": {"300 K": 7e+20, "600 K": 1e+21, "900 K": 1e+21}, "seebeck_coefficient_at_that_power_factor_microvolt_per_K": {"300 K": 182, "600 K": 200, "900 K": 233}, "gap_of_these_bands_eV": 7.14}, "ground_state": {"method": "r²SCAN", "program": "dft", "energy_above_hull_meV_per_atom": 19, "magnetic_order": "none"}, "notes_on_the_results": {"notes": ["The holes are so heavy that they may hop rather than move in bands, which the calculation assumes.", "The bands have a gap of 7.14 eV, against a gap of 7.14 eV without spin–orbit coupling.", "Within 0.3 eV of their top, the valence bands have maxima at Γ (one valley), at a point near k = (0.22, 0.02, −0.17) (2 valleys, 0.11 eV lower), at Γ (one valley, 0.17 eV lower), at Γ (one valley, 0.20 eV lower) and further off at other points. Here k is in the reciprocal axes of the conventional cell. Valleys with a barrier of under 15 meV between them count as one.", "The values without an axis are for grains of all orientations side by side. In so low a symmetry the axes are the conductivity's principal ones, which are found anew at each doping and temperature. It can conduct under 5% as well along the third as it does at best, so the coefficient there is of little use.", "The highest power factor is sought among the dopings of 10¹⁷ to 10²¹ per cm³ that give the coefficient the carriers' own sign, and leave the Fermi level within 0.5 eV of the gap. At 600 and 900 K it is still rising at one of those limits."]}, "run_times": {"this_property": ["r²SCAN+SOC single point with band energies, 2 runs (28 atoms, 36 k-points): 28 s (bands at 33 k-points) and 63 s (bands at 125 k-points) on 16 vCPUs (AMD EPYC).", "BoltzTraP2, band interpolation and Boltzmann transport (28 atoms, 20 bands, 130 irreducible k-points): 5 s on 4 vCPUs (AMD EPYC).", "BoltzTraP2, band interpolation and search for valleys (28 atoms, 20 bands, 130 irreducible k-points): 2 s on 4 vCPUs (AMD EPYC).", "Together these used 25 vCPU-minutes."]}}